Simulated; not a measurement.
{"material": "amorphous SiO₂/largely crystalline HfO₂ with an oxide layer of Sc, at 3.6×10¹⁴ cations/cm²", "family": "thinner and thicker dipole layers between amorphous silica and largely crystalline hafnia", "design": {"dopant": "Sc", "codopant": null, "share": 50, "cations": 4}, "added_cations_1e14_per_cm2": {"Sc": 3.63}, "method": "Learned potentials made this structure. NEP89 quenched the two films, and PET-MAD relaxed them, and then, with every mass set to 25 u, melted the middle of the stack at 5000 K, held it at 3200 K for 4.5 ps, cooled it to 1400 K in 9 ps and then to 100 K, and relaxed it. r²SCAN at 500 eV (PAW, Γ point, dipole correction) then relaxed it for up to 12 steps, towards 0.12 eV/Å. Atoms tagged 0 stayed where the potentials put them, and those tagged 2 moved as one body. The undoped stacks' and crystalline oxides' values were calculated beforehand in the DFT code, with the same PAW files. A threshold shift is the vacuum step of a blank, which is the same stack with a layer of HfO₂, less this stack's. The blank's layer has as many cations as this one. What HSE06 adds to the blank is taken from a blank with eight. No cell was tested for whether bonds still join the silica to the hafnia.", "check_against_measurements": "At this dose the method failed its check. With La, Al and Y, mean shifts from the blank were 0.165 V off, where predicting no shift gives 0.166, though the three came out in the measured order. From the stack with no layer, which wasn't the check's zero, they were 0.05 V off. The measured values were interpolated or scaled from other doses, and the other elements and quantities are unchecked at this one. Measured with Sc alone, in other stacks: −0.05 V for a whole film of its oxide, with fixed charge taken out (Adachi et al., ECS Transactions 11(4), 157, 2007).", "limits": "There is no silicon channel, gate metal or fixed charge, and the layer was put at the interface by hand. The potentials have no explicit long-range electrostatics. PET-MAD's energies favour large dipoles more than r²SCAN's do, so it probably exaggerates differences between layers. The slab's free faces can set its gap. The melt's height is fixed by an assumed volume for each oxide, which the added thickness mostly repeats.", "note": "This is one small glass. Its step scatters from glass to glass by 0.6 to 1.2 V, depending on the layer, so only the mean of many is a prediction. A state's shares are as the DFT code divides it among the atoms, and another division would give other shares.", "zero_of_the_shifts": "The blank only adds HfO₂ to HfO₂, which should shift nothing, yet its vacuum step lies 0.21 ± 0.05 V from that of the stack with no layer, for an unknown cause. So the zero of these shifts is unsure by about that much, and those from the blank were mostly more negative than the measured ones. This layer's mean shift is negative from the blank and positive from the stack with no layer, so the calculation doesn't show which way it moves a threshold.", "threshold_shift_of_all_cells_V": {"mean": -0.007, "standard_error": 0.067, "cells": 128, "mean_from_the_stack_with_no_layer": 0.206}, "r2SCAN": {"vacuum_step_hafnia_less_silica_eV": -0.85, "slab_gap_eV": 4.24, "highest_filled_state_shares": {"O": 0.96, "Si": 0.0, "Hf": 0.04, "Sc": 0.0}, "lowest_empty_state_shares": {"O": 0.35, "Si": 0.0, "Hf": 0.39, "Sc": 0.26}, "threshold_shift_V": 0.043, "largest_force_left_eV_per_angstrom": 0.907, "dopants": {"Sc": {"effective_coordination_number": 3.9, "oxygen_bond_angstrom": 2.016, "share_of_its_oxygens_on_Si": 0.31, "share_of_its_oxygens_on_Hf": 0.75}}, "Si_O_Si_bridges": 43, "oxygens_on_one_Si": 10, "O_O_bonds": 0}, "HSE06_on_that_structure": {"vacuum_step_hafnia_less_silica_eV": -0.917, "slab_gap_eV": 5.361}, "structure_from_the_learned_potentials": {"cell_angstrom": [10.5, 10.5, 27.0], "elements": "O Si Si O O Si Si O O Si O O Si O O O O O Si O O O O O O O O O Si O O Si O O O Si Si O O O Si O O O Si O O Si O O Si Si Si O Si O O O O Si O O Si Si Si O Si Si O O O O Hf Hf O Hf Hf O O O Hf Hf O O O O O O O O O O Hf O O O Hf Hf Hf O O O O O O Hf O Hf O O O O O O O O O Hf Hf Hf O O O Hf O O O Hf O O Hf Hf Hf O O Hf O O Hf O O Hf O Hf O O Sc Sc O Sc O O O Sc", "tags": "1000101111101001001100001010101011101111000010000101110001101010001001101211121122121222121222211212211122211212112222212111111212112122221111221111111111", "positions_angstrom": [[10.146, 0.025, 9.855], [2.773, 7.508, 5.923], [5.548, 6.995, 6.727], [3.584, 1.217, 7.668], [2.501, 1.239, 9.968], [3.217, 6.475, 8.433], [0.155, 4.745, 10.278], [0.343, 4.211, 13.231], [4.601, 10.088, 9.565], [6.5, 7.464, 12.146], [8.494, 2.427, 9.017], [2.497, 7.604, 7.522], [1.871, 2.279, 11.033], [8.548, 8.969, 5.765], [0.393, 4.509, 6.502], [9.966, 9.846, 12.511], [6.854, 7.806, 7.239], [10.115, 5.268, 8.865], [3.895, 1.004, 9.196], [5.388, 6.306, 11.838], [9.142, 8.653, 8.335], [6.147, 5.694, 5.965], [2.276, 0.732, 5.536], [8.913, 0.657, 7.302], [1.3, 3.621, 10.266], [10.33, 0.14, 5.158], [0.665, 1.535, 11.775], [8.212, 4.478, 7.209], [9.934, 0.527, 11.421], [4.796, 1.503, 5.386], [9.29, 4.167, 11.013], [2.027, 4.667, 6.455], [2.87, 6.745, 9.997], [8.641, 1.613, 11.466], [4.971, 2.122, 9.613], [0.05, 9.358, 8.756], [5.488, 3.625, 9.47], [2.971, 2.588, 12.16], [6.286, 8.624, 11.005], [1.972, 8.229, 12.053], [6.69, 4.342, 6.666], [7.545, 0.778, 5.042], [4.416, 7.71, 5.771], [2.776, 3.269, 6.046], [5.96, 10.139, 10.512], [5.593, 3.934, 7.808], [2.401, 5.958, 5.487], [9.656, 5.201, 7.317], [9.346, 6.672, 6.706], [5.938, 3.066, 16.571], [8.824, 0.057, 5.77], [3.323, 5.83, 14.449], [1.562, 7.38, 10.741], [0.851, 8.271, 9.624], [1.202, 10.078, 5.863], [2.55, 5.073, 7.943], [4.798, 6.534, 8.087], [0.532, 6.103, 11.137], [4.434, 4.488, 10.377], [6.364, 1.635, 5.799], [6.843, 3.656, 10.406], [6.475, 1.238, 7.381], [8.288, 2.918, 10.557], [3.366, 1.736, 6.152], [7.773, 1.135, 8.364], [0.888, 9.844, 7.453], [4.58, 4.908, 11.968], [8.456, 7.984, 7.031], [6.737, 3.186, 5.554], [3.251, 5.27, 12.873], [7.195, 0.199, 9.586], [1.851, 8.677, 5.27], [4.768, 9.143, 17.812], [4.655, 2.394, 21.532], [8.378, 1.097, 16.711], [8.074, 6.22, 17.74], [0.976, 8.757, 17.671], [2.904, 1.246, 21.956], [3.213, 2.241, 14.786], [7.035, 9.528, 15.874], [2.902, 10.311, 20.429], [6.407, 10.31, 20.427], [3.499, 10.368, 13.779], [4.654, 3.647, 19.951], [6.805, 7.835, 17.787], [6.407, 8.937, 21.897], [9.905, 8.936, 21.909], [8.166, 8.899, 19.946], [4.541, 7.862, 16.424], [2.902, 6.498, 21.958], [4.535, 0.28, 16.495], [4.655, 0.922, 20.142], [9.902, 5.056, 20.433], [8.154, 6.175, 20.138], [6.406, 1.245, 21.956], [10.159, 7.051, 13.993], [6.423, 1.035, 16.163], [4.654, 7.644, 21.529], [1.385, 3.255, 14.506], [1.146, 8.898, 19.946], [8.157, 3.649, 19.949], [10.046, 10.313, 18.178], [7.95, 6.838, 12.221], [1.478, 6.955, 17.233], [1.154, 0.926, 20.14], [2.901, 5.058, 20.436], [4.653, 6.172, 20.143], [1.22, 5.076, 17.417], [6.415, 5.126, 18.374], [6.406, 3.686, 21.904], [0.616, 1.389, 14.933], [8.157, 0.925, 20.137], [0.305, 3.55, 16.291], [4.871, 5.534, 14.955], [1.153, 3.647, 19.953], [2.9, 8.938, 21.897], [6.404, 6.497, 21.956], [8.157, 2.392, 21.531], [6.404, 5.059, 20.433], [6.341, 4.088, 14.755], [4.656, 8.897, 19.946], [7.34, 5.832, 15.933], [2.986, 4.75, 18.258], [4.494, 1.647, 13.147], [6.387, 10.421, 18.302], [9.849, 5.225, 18.26], [9.402, 7.883, 17.434], [8.156, 7.644, 21.529], [8.024, 4.389, 13.856], [9.9, 3.684, 21.907], [8.148, 9.47, 17.644], [10.391, 1.605, 16.76], [1.151, 7.646, 21.53], [1.769, 1.379, 17.287], [9.901, 6.493, 21.958], [9.905, 10.306, 20.431], [9.904, 1.241, 21.958], [1.152, 6.173, 20.142], [2.642, 0.493, 15.761], [2.828, 9.577, 18.175], [5.497, 0.502, 11.816], [9.352, 5.564, 13.013], [2.904, 3.687, 21.908], [1.154, 2.392, 21.535], [5.314, 3.745, 12.883], [1.224, 9.432, 15.733], [3.835, 8.571, 13.087], [6.218, 7.56, 15.562], [2.951, 7.394, 14.34], [0.582, 8.677, 13.731], [2.28, 4.962, 15.382], [6.148, 1.88, 14.375], [5.848, 8.095, 13.532], [4.859, 4.069, 17.937]]}, "structure_after_r2SCAN": {"cell_angstrom": [10.5, 10.5, 27.0], "elements": "O Si Si O O Si Si O O Si O O Si O O O O O Si O O O O O O O O O Si O O Si O O O Si Si O O O Si O O O Si O O Si O O Si Si Si O Si O O O O Si O O Si Si Si O Si Si O O O O Hf Hf O Hf Hf O O O Hf Hf O O O O O O O O O O Hf O O O Hf Hf Hf O O O O O O Hf O Hf O O O O O O O O O Hf Hf Hf O O O Hf O O O Hf O O Hf Hf Hf O O Hf O O Hf O O Hf O Hf O O Sc Sc O Sc O O O Sc", "tags": "1000101111101001001100001010101011101111000010000101110001101010001001101211121122121222121222211212211122211212112222212111111212112122221111221111111111", "positions_angstrom": [[10.128, 0.057, 9.797], [2.773, 7.508, 5.923], [5.548, 6.995, 6.727], [3.584, 1.217, 7.668], [2.598, 1.253, 10.038], [3.217, 6.475, 8.433], [0.163, 4.819, 10.31], [0.422, 4.536, 13.24], [4.635, 10.029, 9.373], [6.762, 7.422, 11.892], [8.503, 2.43, 8.972], [2.497, 7.604, 7.522], [1.841, 2.367, 10.952], [8.548, 8.969, 5.765], [0.393, 4.509, 6.502], [9.999, 9.983, 12.452], [6.854, 7.806, 7.239], [10.115, 5.268, 8.865], [3.94, 0.988, 9.18], [5.818, 6.124, 11.647], [9.142, 8.653, 8.335], [6.147, 5.694, 5.965], [2.276, 0.732, 5.536], [8.913, 0.657, 7.302], [1.365, 3.728, 10.197], [10.33, 0.14, 5.158], [0.572, 1.683, 11.605], [8.212, 4.478, 7.209], [9.886, 0.611, 11.336], [4.796, 1.503, 5.386], [9.354, 4.131, 10.987], [2.027, 4.667, 6.455], [2.954, 6.795, 9.992], [8.553, 1.629, 11.404], [5.018, 2.092, 9.684], [0.05, 9.358, 8.756], [5.521, 3.604, 9.42], [2.84, 2.695, 12.183], [6.445, 8.409, 10.612], [2.159, 8.391, 11.922], [6.69, 4.342, 6.666], [7.545, 0.778, 5.042], [4.416, 7.71, 5.771], [2.776, 3.269, 6.046], [5.986, 9.943, 10.327], [5.593, 3.934, 7.808], [2.401, 5.958, 5.487], [9.656, 5.201, 7.317], [9.346, 6.672, 6.706], [6.358, 3.146, 16.185], [8.824, 0.057, 5.77], [3.732, 6.035, 14.232], [1.64, 7.442, 10.719], [0.892, 8.305, 9.605], [1.202, 10.078, 5.863], [2.55, 5.073, 7.943], [4.798, 6.534, 8.087], [0.631, 6.184, 11.094], [4.424, 4.542, 10.172], [6.364, 1.635, 5.799], [6.882, 3.705, 10.312], [6.475, 1.238, 7.381], [8.33, 2.971, 10.502], [3.366, 1.736, 6.152], [7.773, 1.135, 8.364], [0.888, 9.844, 7.453], [4.71, 4.961, 11.718], [8.456, 7.984, 7.031], [6.737, 3.186, 5.554], [3.494, 5.448, 12.675], [7.214, 0.172, 9.55], [1.851, 8.677, 5.27], [5.37, 9.314, 17.368], [5.253, 2.844, 21.077], [8.9, 1.299, 16.248], [8.712, 6.579, 17.283], [1.497, 8.939, 17.349], [3.502, 1.696, 21.501], [3.722, 2.45, 14.578], [7.647, 9.733, 15.417], [3.5, 10.762, 19.973], [7.005, 10.76, 19.972], [3.474, 10.518, 13.568], [5.252, 4.097, 19.495], [7.43, 8.157, 17.424], [7.005, 9.388, 21.442], [10.503, 9.387, 21.453], [8.764, 9.349, 19.49], [5.246, 7.936, 16.077], [3.5, 6.949, 21.502], [5.105, 0.314, 15.969], [5.253, 1.373, 19.686], [10.5, 5.507, 19.978], [8.752, 6.625, 19.682], [7.004, 1.696, 21.5], [10.647, 7.458, 13.981], [6.927, 1.164, 15.74], [5.252, 8.095, 21.074], [1.777, 3.497, 14.132], [1.744, 9.349, 19.49], [8.755, 4.099, 19.493], [10.597, 10.683, 17.817], [8.257, 6.954, 12.199], [2.035, 7.183, 16.825], [1.752, 1.376, 19.684], [3.499, 5.508, 19.98], [5.251, 6.622, 19.687], [1.779, 5.296, 17.083], [7.032, 5.485, 17.843], [7.004, 4.137, 21.448], [1.093, 1.648, 14.602], [8.754, 1.376, 19.681], [0.74, 3.807, 16.013], [5.223, 5.509, 14.709], [1.751, 4.098, 19.498], [3.498, 9.388, 21.441], [7.002, 6.947, 21.5], [8.754, 2.843, 21.075], [7.002, 5.509, 19.977], [6.353, 3.874, 14.259], [5.253, 9.348, 19.49], [8.42, 6.495, 15.325], [3.616, 5.159, 17.844], [4.561, 1.646, 12.882], [6.928, 10.747, 17.819], [10.418, 5.603, 17.857], [10.019, 8.229, 17.174], [8.754, 8.095, 21.073], [8.091, 4.448, 13.799], [10.498, 4.135, 21.451], [8.742, 9.801, 17.265], [10.869, 1.884, 16.42], [1.749, 8.096, 21.074], [2.268, 1.753, 16.998], [10.499, 6.943, 21.502], [10.503, 10.757, 19.975], [10.502, 1.692, 21.502], [1.75, 6.624, 19.686], [3.117, 0.692, 15.623], [3.403, 9.864, 17.607], [5.376, 0.055, 11.731], [9.472, 5.921, 13.486], [3.502, 4.138, 21.453], [1.751, 2.842, 21.08], [5.313, 3.641, 12.477], [1.595, 9.76, 15.511], [4.104, 8.838, 12.769], [6.891, 7.892, 15.071], [3.487, 7.604, 14.12], [0.911, 9.1, 13.575], [2.671, 5.155, 15.108], [6.351, 1.801, 13.901], [6.077, 8.18, 13.173], [5.443, 4.446, 17.462]]}, "run_times": ["melt and quench of 2 cells with the learned potential PET-MAD, 64 runs (154 atoms): 1,883 to 4,346 s each on 4 vCPUs (AMD EPYC, Intel Xeon).", "r²SCAN relaxation, 128 runs (154 atoms): 101 to 874 s each on 16 vCPUs (AMD EPYC, Intel Xeon).", "HSE06 single point, 4 runs (154 atoms): 328 to 434 s each on 16 vCPUs (AMD EPYC)."]}